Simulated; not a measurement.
{"material": "amorphous SiO₂/largely crystalline HfO₂ with an oxide layer of La, at 10.9×10¹⁴ cations/cm²", "family": "thinner and thicker dipole layers between amorphous silica and largely crystalline hafnia", "design": {"dopant": "La", "codopant": null, "share": 50, "cations": 12}, "added_cations_1e14_per_cm2": {"La": 10.88}, "method": "Learned potentials made this structure. NEP89 quenched the two films, and PET-MAD relaxed them, and then, with every mass set to 25 u, melted the middle of the stack at 5000 K, held it at 3200 K for 4.5 ps, cooled it to 1400 K in 9 ps and then to 100 K, and relaxed it. r²SCAN at 500 eV (PAW, Γ point, dipole correction) then relaxed it for up to 12 steps, towards 0.12 eV/Å. Atoms tagged 0 stayed where the potentials put them, and those tagged 2 moved as one body. The undoped stacks' and crystalline oxides' values were calculated beforehand in the DFT code, with the same PAW files. A threshold shift is the vacuum step of a blank, which is the same stack with a layer of HfO₂, less this stack's. The blank's layer has as many cations as this one. What HSE06 adds to the blank is taken from a blank with eight. No cell was tested for whether bonds still join the silica to the hafnia.", "check_against_measurements": "At this dose the method failed its check. With La, Al and Y, mean shifts from the blank were 0.37 V off, where predicting no shift gives 0.29, though the three came out in the measured order. From the stack with no layer, which wasn't the check's zero, they were 0.20 V off. The measured values were interpolated or scaled from other doses, and the other elements and quantities are unchecked at this one. Measured with La alone, in other stacks: −55 mV for each 10¹⁴/cm² (Suarez-Segovia et al., IEEE Electron Device Letters), and −0.35 V from a cap of unknown dose (Sato et al., VLSI Symposium 2008).", "limits": "There is no silicon channel, gate metal or fixed charge, and the layer was put at the interface by hand. The potentials have no explicit long-range electrostatics. PET-MAD's energies favour large dipoles more than r²SCAN's do, so it probably exaggerates differences between layers. The slab's free faces can set its gap. The melt's height is fixed by an assumed volume for each oxide, which the added thickness mostly repeats.", "note": "This is one small glass. Its step scatters from glass to glass by 0.6 to 1.2 V, depending on the layer, so only the mean of many is a prediction. A state's shares are as the DFT code divides it among the atoms, and another division would give other shares.", "zero_of_the_shifts": "The blank only adds HfO₂ to HfO₂, which should shift nothing, yet its vacuum step lies 0.41 ± 0.05 V from that of the stack with no layer, for an unknown cause. So the zero of these shifts is unsure by about that much, and those from the blank were mostly more negative than the measured ones.", "threshold_shift_of_all_cells_V": {"mean": -0.911, "standard_error": 0.063, "cells": 128, "mean_from_the_stack_with_no_layer": -0.501}, "r2SCAN": {"vacuum_step_hafnia_less_silica_eV": 0.715, "slab_gap_eV": 3.441, "highest_filled_state_shares": {"Si": 0.0, "O": 0.95, "Hf": 0.05, "La": 0.0}, "lowest_empty_state_shares": {"Si": 0.23, "O": 0.63, "Hf": 0.0, "La": 0.14}, "threshold_shift_V": -2.438, "largest_force_left_eV_per_angstrom": 0.088, "dopants": {"La": {"effective_coordination_number": 5.63, "oxygen_bond_angstrom": 2.449, "share_of_its_oxygens_on_Si": 0.51, "share_of_its_oxygens_on_Hf": 0.49}}, "Si_O_Si_bridges": 40, "oxygens_on_one_Si": 17, "O_O_bonds": 0}, "structure_from_the_learned_potentials": {"cell_angstrom": [10.5, 10.5, 31.0], "elements": "Si Si O O Si O O Si O Si Si Si O O O O Si Si O O O O Si O O O O O Si O Si O O O O O Si O Si O Si O O O O O O O O O Si O Si Si Si Si O Si O O O O O Si Si O O O O O O Si O O O O O O Hf O O O O O Hf O O Hf O Hf O O Hf O O O Hf Hf O Hf Hf O O Hf O O O O Hf Hf O Hf Hf Hf O O O O Hf O O O O O O O Hf O Hf Hf O O Hf O O O O Hf Hf Hf O Hf O O O O O O O La O O O La La O O La La O O O La La O La O O O La La La La O", "tags": "100111101110010111010010101001011010100111000111111010001110000100111010112212212112222221111121121222211212222121211112221111112122212121211122111111111111111111111111111111", "positions_angstrom": [[6.323, 10.083, 14.804], [10.06, 7.42, 6.291], [2.42, 7.739, 7.429], [3.35, 8.072, 9.789], [2.484, 8.174, 15.374], [0.632, 3.506, 9.44], [7.053, 5.985, 10.148], [6.4, 3.985, 6.837], [8.414, 2.296, 12.734], [3.444, 4.497, 11.425], [8.222, 1.32, 11.447], [7.18, 6.887, 5.984], [9.618, 8.591, 7.343], [8.079, 10.283, 11.81], [2.889, 2.609, 8.353], [0.631, 9.244, 9.529], [10.096, 3.135, 10.616], [8.12, 5.134, 9.234], [6.654, 5.325, 5.895], [2.216, 5.531, 11.454], [2.307, 5.9, 5.634], [6.117, 7.909, 5.254], [8.014, 7.48, 10.235], [0.992, 3.598, 6.827], [4.191, 4.358, 9.957], [8.722, 7.001, 5.425], [9.964, 6.098, 13.17], [6.251, 1.048, 8.401], [8.091, 9.01, 7.707], [9.198, 8.01, 16.935], [3.432, 8.661, 8.279], [2.883, 2.996, 11.869], [9.479, 1.632, 10.478], [0.709, 1.144, 8.275], [9.287, 8.451, 13.805], [4.889, 4.062, 7.407], [10.078, 7.659, 12.664], [2.571, 5.163, 8.108], [4.986, 8.916, 5.879], [0.133, 3.282, 12.152], [1.47, 0.025, 9.185], [2.364, 7.007, 14.244], [0.806, 8.001, 5.387], [0.138, 6.085, 7.052], [6.625, 2.439, 6.256], [5.885, 9.512, 13.248], [6.837, 1.909, 10.795], [9.373, 7.56, 11.163], [0.238, 1.092, 13.854], [9.061, 6.436, 9.054], [3.107, 1.445, 11.386], [2.778, 10.134, 8.272], [9.944, 2.392, 13.439], [1.266, 2.675, 8.162], [3.678, 4.028, 8.473], [6.469, 0.862, 6.776], [3.337, 0.46, 12.627], [6.701, 9.429, 11.862], [8.809, 4.132, 10.353], [7.447, 4.266, 8.036], [7.717, 10.283, 6.72], [4.834, 8.659, 7.485], [3.55, 8.438, 5.192], [5.758, 0.978, 9.954], [1.484, 5.181, 6.882], [7.299, 7.582, 7.47], [4.572, 4.902, 12.487], [7.941, 8.915, 9.335], [5.748, 10.022, 10.659], [5.354, 0.035, 5.851], [4.341, 1.594, 10.309], [2.321, 7.546, 5.814], [5.058, 4.236, 21.735], [2.46, 6.651, 19.41], [3.676, 4.517, 25.757], [6.121, 8.011, 25.804], [7.547, 1.073, 22.159], [6.44, 6.259, 23.992], [7.557, 1.012, 24.272], [7.042, 5.986, 17.11], [3.72, 6.256, 23.796], [10.358, 0.962, 19.845], [2.185, 8.256, 22.187], [8.974, 9.759, 23.795], [7.558, 4.51, 24.278], [8.928, 8.012, 25.753], [3.674, 1.012, 25.747], [2.309, 8.008, 24.274], [6.116, 1.007, 25.797], [3.442, 2.781, 21.567], [7.61, 0.548, 14.495], [2.388, 4.523, 22.069], [8.84, 1.576, 18.727], [8.578, 8.246, 20.166], [8.922, 1.014, 25.749], [6.848, 8.824, 15.672], [1.548, 0.776, 18.845], [10.222, 6.259, 25.381], [2.788, 0.941, 22.159], [2.309, 4.511, 24.278], [4.974, 9.757, 25.376], [6.439, 2.762, 23.99], [1.194, 9.76, 23.994], [0.109, 3.573, 16.64], [5.597, 9.679, 21.097], [6.12, 4.506, 25.808], [5.729, 3.321, 17.781], [8.968, 2.765, 23.796], [4.971, 6.258, 25.384], [2.306, 1.011, 24.277], [3.719, 2.767, 23.798], [5.682, 6.156, 21.795], [7.561, 8.009, 24.278], [3.132, 8.365, 18.573], [1.19, 6.259, 23.987], [5.157, 1.918, 20.853], [8.937, 5.609, 19.272], [4.961, 9.013, 18.137], [7.246, 4.641, 18.528], [8.926, 4.517, 25.754], [3.722, 9.757, 23.792], [1.189, 2.76, 23.987], [1.114, 4.397, 18.12], [7.255, 7.702, 22.17], [7.069, 4.575, 14.29], [0.21, 6.474, 21.074], [6.768, 2.87, 21.6], [6.499, 6.004, 19.973], [10.221, 9.759, 25.383], [8.746, 6.442, 21.099], [0.871, 8.007, 25.804], [0.865, 1.011, 25.805], [4.971, 2.76, 25.383], [10.393, 5.556, 16.029], [0.869, 4.507, 25.804], [7.582, 4.761, 22.105], [3.678, 8.01, 25.746], [3.699, 9.585, 21.706], [10.22, 2.76, 25.381], [2.152, 6.417, 21.382], [8.656, 3.422, 17.459], [7.527, 9.693, 21.307], [6.445, 9.758, 23.984], [8.968, 6.262, 23.795], [1.972, 3.382, 15.669], [9.73, 3.371, 14.684], [4.241, 7.352, 21.205], [1.321, 9.312, 15.446], [5.263, 0.696, 15.415], [0.245, 6.705, 18.159], [7.98, 0.815, 17.103], [7.514, 0.122, 19.511], [3.18, 10.122, 19.827], [8.384, 6.499, 15.167], [9.516, 10.026, 15.604], [2.664, 2.507, 19.73], [1.393, 9.313, 18.298], [6.765, 4.464, 12.221], [2.75, 0.814, 15.092], [2.732, 7.442, 16.804], [3.676, 9.08, 14.725], [3.1, 1.339, 17.428], [1.012, 7.101, 9.865], [1.358, 5.024, 13.879], [1.87, 0.869, 10.528], [7.039, 2.518, 15.705], [7.683, 2.935, 19.849], [0.197, 1.564, 17.358], [6.947, 7.896, 11.503], [5.223, 0.77, 18.779], [3.359, 8.486, 12.449], [7.166, 8.16, 18.096], [3.239, 3.75, 17.783], [1.07, 8.097, 12.161]]}, "structure_after_r2SCAN": {"cell_angstrom": [10.5, 10.5, 31.0], "elements": "Si Si O O Si O O Si O Si Si Si O O O O Si Si O O O O Si O O O O O Si O Si O O O O O Si O Si O Si O O O O O O O O O Si O Si Si Si Si O Si O O O O O Si Si O O O O O O Si O O O O O O Hf O O O O O Hf O O Hf O Hf O O Hf O O O Hf Hf O Hf Hf O O Hf O O O O Hf Hf O Hf Hf Hf O O O O Hf O O O O O O O Hf O Hf Hf O O Hf O O O O Hf Hf Hf O Hf O O O O O O O La O O O La La O O La La O O O La La O La O O O La La La La O", "tags": "100111101110010111010010101001011010100111000111111010001110000100111010112212212112222221111121121222211212222121211112221111112122212121211122111111111111111111111111111111", "positions_angstrom": [[6.44, 10.232, 14.794], [10.06, 7.42, 6.291], [2.42, 7.739, 7.429], [3.372, 8.076, 9.783], [2.627, 8.303, 15.394], [0.642, 3.532, 9.422], [7.065, 6.037, 10.12], [6.4, 3.985, 6.837], [8.474, 2.38, 12.707], [3.473, 4.513, 11.407], [8.264, 1.374, 11.445], [7.18, 6.887, 5.984], [9.618, 8.591, 7.343], [8.137, 10.332, 11.782], [2.889, 2.609, 8.353], [0.643, 9.243, 9.51], [10.114, 3.182, 10.613], [8.129, 5.162, 9.222], [6.654, 5.325, 5.895], [2.23, 5.525, 11.411], [2.307, 5.9, 5.634], [6.117, 7.909, 5.254], [8.039, 7.511, 10.236], [0.992, 3.598, 6.827], [4.217, 4.371, 9.939], [8.722, 7.001, 5.425], [9.962, 6.173, 13.137], [6.251, 1.048, 8.401], [8.091, 9.01, 7.707], [9.345, 8.162, 16.907], [3.432, 8.661, 8.279], [2.922, 3.013, 11.842], [9.515, 1.677, 10.466], [0.709, 1.144, 8.275], [9.378, 8.573, 13.762], [4.889, 4.062, 7.407], [10.116, 7.725, 12.63], [2.571, 5.163, 8.108], [4.986, 8.916, 5.879], [0.182, 3.364, 12.13], [1.474, 0.03, 9.188], [2.474, 7.129, 14.272], [0.806, 8.001, 5.387], [0.138, 6.085, 7.052], [6.625, 2.439, 6.256], [5.982, 9.624, 13.26], [6.871, 1.93, 10.782], [9.41, 7.621, 11.129], [0.319, 1.186, 13.81], [9.088, 6.448, 9.045], [3.134, 1.469, 11.36], [2.778, 10.134, 8.272], [10.006, 2.479, 13.424], [1.266, 2.675, 8.162], [3.678, 4.028, 8.473], [6.469, 0.862, 6.776], [3.391, 0.5, 12.604], [6.765, 9.478, 11.87], [8.816, 4.162, 10.336], [7.447, 4.266, 8.036], [7.717, 10.283, 6.72], [4.834, 8.659, 7.485], [3.55, 8.438, 5.192], [5.788, 0.99, 9.964], [1.484, 5.181, 6.882], [7.299, 7.582, 7.47], [4.595, 4.937, 12.465], [7.936, 8.933, 9.324], [5.782, 10.037, 10.673], [5.354, 0.035, 5.851], [4.361, 1.6, 10.276], [2.321, 7.546, 5.814], [5.221, 4.482, 21.738], [2.603, 6.854, 19.422], [3.853, 4.759, 25.738], [6.298, 8.253, 25.786], [7.708, 1.308, 22.143], [6.618, 6.501, 23.974], [7.735, 1.253, 24.254], [7.19, 6.157, 17.103], [3.897, 6.498, 23.778], [10.501, 1.14, 19.859], [2.346, 8.492, 22.173], [9.152, 10.001, 23.777], [7.736, 4.752, 24.26], [9.106, 8.254, 25.734], [3.852, 1.254, 25.729], [2.486, 8.25, 24.255], [6.293, 1.249, 25.779], [3.591, 3.016, 21.556], [7.731, 0.691, 14.481], [2.546, 4.755, 22.053], [8.994, 1.762, 18.738], [8.735, 8.458, 20.154], [9.1, 1.255, 25.73], [6.977, 8.985, 15.669], [1.692, 0.947, 18.863], [10.4, 6.501, 25.363], [2.95, 1.178, 22.144], [2.487, 4.752, 24.26], [5.151, 9.999, 25.357], [6.617, 3.003, 23.971], [1.372, 10.002, 23.976], [0.233, 3.724, 16.635], [5.757, 9.938, 21.09], [6.297, 4.748, 25.789], [5.869, 3.504, 17.747], [9.145, 3.006, 23.777], [5.149, 6.5, 25.365], [2.483, 1.253, 24.258], [3.896, 3.009, 23.779], [5.838, 6.397, 21.779], [7.738, 8.251, 24.259], [3.3, 8.558, 18.602], [1.368, 6.501, 23.968], [5.315, 2.157, 20.885], [9.072, 5.812, 19.273], [5.122, 9.203, 18.161], [7.379, 4.838, 18.542], [9.104, 4.759, 25.735], [3.9, 9.999, 23.773], [1.366, 3.002, 23.968], [1.251, 4.583, 18.076], [7.407, 7.938, 22.15], [7.148, 4.71, 14.286], [0.367, 6.712, 21.052], [6.925, 3.107, 21.61], [6.618, 6.221, 19.931], [10.399, 10.0, 25.364], [8.909, 6.664, 21.096], [1.048, 8.249, 25.785], [1.042, 1.253, 25.787], [5.148, 3.002, 25.364], [10.526, 5.686, 15.96], [1.047, 4.749, 25.786], [7.745, 5.01, 22.075], [3.856, 8.252, 25.728], [3.858, 9.815, 21.706], [10.398, 3.002, 25.362], [2.3, 6.647, 21.387], [8.792, 3.604, 17.458], [7.691, 9.925, 21.311], [6.622, 10.0, 23.966], [9.146, 6.503, 23.777], [2.079, 3.516, 15.61], [9.792, 3.436, 14.689], [4.403, 7.604, 21.18], [1.469, 9.449, 15.438], [5.374, 0.858, 15.361], [0.407, 6.881, 18.164], [8.159, 0.976, 17.103], [7.674, 0.321, 19.51], [3.324, 10.325, 19.827], [8.478, 6.651, 15.183], [9.636, 10.153, 15.592], [2.835, 2.683, 19.711], [1.549, 9.489, 18.302], [6.81, 4.546, 12.252], [2.88, 0.94, 15.115], [2.883, 7.613, 16.836], [3.828, 9.179, 14.724], [3.233, 1.478, 17.404], [1.049, 7.092, 9.884], [1.397, 5.159, 13.889], [1.891, 0.884, 10.515], [7.197, 2.663, 15.742], [7.818, 3.127, 19.842], [0.354, 1.749, 17.376], [6.999, 7.933, 11.526], [5.375, 0.96, 18.848], [3.416, 8.591, 12.474], [7.32, 8.339, 18.117], [3.39, 3.857, 17.714], [1.127, 8.09, 12.132]]}, "run_times": ["melt and quench of 2 cells with the learned potential PET-MAD, 64 runs (174 atoms): 2,395 to 6,739 s each on 4 vCPUs (AMD EPYC, Intel Xeon).", "r²SCAN relaxation, 128 runs (174 atoms): 139 to 1,175 s each on 16 vCPUs (AMD EPYC, Intel Xeon).", "HSE06 single point, 4 runs (174 atoms): 492 to 1,382 s each on 16 vCPUs (AMD EPYC, Intel Xeon)."]}